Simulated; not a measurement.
{"formula": "Mo2IrB2", "space_group": "P4/mbm", "property": "orbital make-up of the electronic states", "method": {"name": "r²SCAN, with Löwdin's projections of the states", "program": "our DFT code", "known_error": "In our tests on 61 crystals, our DFT code and VASP agreed within 0.05 eV on a centre and 1 point on a share nine times in ten, but another choice of orbitals often changes a share by 10 to 60% of itself, and typically moves a centre by 0.1 eV, or by 0.3 for an early metal's d and 0.7 for a metal's p."}, "notes": ["Our DFT code projects the states on free atoms' orbitals, made orthogonal by Löwdin's method, and our own script averages over energy, so counts and shares are approximate.", "A shell's centre is the mean energy of the middle 80% of its filled states, over all its element's atoms, and its marks are the means around their 10% and 90% points. Its count includes its share of the bonds, so a formally empty shell has one too.", "Energies are from the Fermi level, and states are counted down to −12 eV, or −17 for Mo 4d and B 2p. A shell may have gaps between its marks, so its centre is a mean and needn't be a level. Weight in a distant band can pull a mark far out, and the centre too.", "Densities of states are of both spins, and are converged to about 5%, except beside narrow peaks and in dips. Those at the Fermi level are averaged over about 0.1 eV, so beside a steep edge they take in its tail.", "The rest of the states lies in shells that aren't named, such as most elements' outer s, or in no orbital, as between the atoms. Most metals' empty p shells aren't projected on, so their neighbours' counts and shares take in part of that weight.", "These states are calculated without spin–orbit coupling, which would split Ir 5d."], "caution": "The crystal's structure or ground state is in some doubt; see the notes after the results.", "structure": {"cell": {"a": 5.517, "c": 3.692}, "sites": [["Mo", "4g", 0.1686, 0.6686, 0], ["Ir", "2b", 0, 0, 0.5], ["B", "4h", 0.384, 0.884, 0.5]], "relaxed_in": "r²SCAN", "starting_structure": "a calculated one from the Alexandria database"}, "values": {"filled_shells": {"Mo 4d": {"electrons_per_atom": 5.1, "centre_eV": -3.42, "lower_mark_eV": -7.2, "upper_mark_eV": -0.7}, "Ir 5d": {"electrons_per_atom": 7.7, "centre_eV": -4.26, "lower_mark_eV": -7.0, "upper_mark_eV": -1.5}, "B 2p": {"electrons_per_atom": 2.5, "centre_eV": -4.89, "lower_mark_eV": -8.5, "upper_mark_eV": -2.0}}, "states_at_the_fermi_level_per_eV_per_atom": 0.37, "mean_states_per_eV_per_atom_in_ranges_from_the_fermi_level": {"−1.5 to 0 eV": 0.47, "−0.3 to 0 eV": 0.31, "0 to 0.3 eV": 0.54, "0 to 1.5 eV": 0.55}, "shares_at_the_fermi_level_percent": {"Mo 4d": 72, "Ir 5d": 19, "B 2p": 5, "the rest": 4}, "states_at_the_fermi_level_per_eV_per_atom_of_its_element": {"Mo 4d": 0.67, "Ir 5d": 0.35, "B 2p": 0.047}}, "ground_state": {"method": "r²SCAN", "program": "our DFT code", "energy_above_hull_meV_per_atom": 57, "magnetic_order": "none"}, "notes_on_the_results": {"notes": ["Within 1.5 eV of the Fermi level the density of states, per eV and atom and averaged over about 0.1 eV, is highest (0.71) at +0.85 eV. Within 1.5 eV of the Fermi level it is lowest (0.30) at −0.20 eV.", "The remaining notes are on the crystal's structure and ground state.", "Another structure of this formula, a measured one (COD 1510720) in space group Pnnm, lies 13 meV per atom below the crystal."]}, "run_times": {"this_property": ["Our DFT code, r²SCAN single point with density of states (10 atoms, 490 k-points, 2,592-point k-mesh for the density of states): 10 s on 16 vCPUs (AMD EPYC)."]}}